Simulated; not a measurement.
{"formula": "ErRu2Ge2", "space_group": "I4/mmm", "property": "Raman spectrum", "method": {"name": "harmonic modes at Γ, from force constants by perturbation theory in r²SCAN", "program": "Our DFT code, with our own scripts for the modes and their symmetries", "known_error": "In our tests on 8 metals, half of 23 measured Raman lines were met within 2.1%, but three were 13 to 15% off."}, "notes": ["Only a few kinds of bond are examined in naming a mode's motion, so it may also stretch others.", "The lines' areas aren't calculated.", "The k-points can move a metal's low modes far: in our tests a denser mesh raised one by half in one metal, and made a large imaginary one real in another.", "Our tests of these vibrations against measurement had no crystal with a partly filled 4f shell in the core.", "The remaining notes are on the crystal's structure and ground state.", "Er is calculated as trivalent, with its 4f electrons held in the core, so their moment and levels are left out. Its PAW file is pslibrary's, regenerated with an added f projector that was set by agreement with VASP."], "caution": "Some of these results are doubtful; see the notes after them.", "values": {"lines_allowed_by_symmetry": 4, "strongest_line_cm-1": null, "strongest_line_percent_of_area": null, "strongest_line_efficiency_1e-9_per_cm_per_sr": null, "total_efficiency_1e-9_per_cm_per_sr": null, "lines": [{"frequency_cm-1": 141, "symmetry": "Eg", "kinetic_energy_and_motion": "Ge 55%, Ru 45%"}, {"frequency_cm-1": 167, "symmetry": "B1g", "kinetic_energy_and_motion": "Ru 100%"}, {"frequency_cm-1": 263, "symmetry": "A1g", "kinetic_energy_and_motion": "Ge 100%; stretches Ge–Ge"}, {"frequency_cm-1": 298, "symmetry": "Eg", "kinetic_energy_and_motion": "Ru 55%, Ge 45%; stretches Ru–Ge"}], "optical_modes_by_where_symmetry_allows_them": {"Raman": "A1g + B1g + 2Eg", "infrared": "2A2u + 2Eu"}}, "structure": {"cell": {"a": 4.23, "c": 9.722}, "sites": [["Er", "2a", 0, 0, 0], ["Ru", "4d", 0, 0.5, 0.25], ["Ge", "4e", 0, 0, 0.3698]], "relaxed_in": "r²SCAN", "starting_structure": "a calculated one from the Materials Project"}, "ground_state": {"method": "r²SCAN", "program": "our DFT code", "energy_above_hull_meV_per_atom": 0, "magnetic_order_without_4f_moments": "none"}, "notes_on_the_results": {"notes": ["In r²SCAN the crystal has no gap, so any laser would be in resonance.", "A separate calculation of its harmonic spectrum, by frozen waves, found no imaginary mode at its own wavevectors."]}, "run_times": {"this_property": ["Our DFT code, r²SCAN DFPT Γ-point phonons with their ground state (5 atoms, 1,125 k-points): 1.9 min on 16 vCPUs (Intel Xeon)."]}}